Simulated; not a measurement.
{"formula": "Y2O3", "space_group": "Ia-3", "property": "a dopant's or impurity's charge states, levels and formation energy", "of": {"defect": "interstitial Zn"}, "series": ["Guests between the atoms in Y2O3 (Ia-3)", "Zn between the atoms in different crystals"], "results": {"r²SCAN": {"method": {"name": "r²SCAN supercell at one k-point, searched from several starting structures in PBEsol, corrected for its size, and set against HSE06's band edges, with the energies of the states that are stable or nearly so from a larger supercell of 160 atoms", "program": "VASP 6.6.1 for the supercells and the alignment of the band edges, and our DFT code for the host's permittivities, gap in HSE06 and competing phases, with our own scripts for the search, the relaxations and the size correction", "known_error": "As it's run here, against 10 measured levels of interstitials (all in Si or Ge), this method was 0.08 eV off on average, or 7% of the gap (18% at worst), where guessing mid-gap is 27% off. Any that it didn't find in the gap (2) count as at its edge. That passed our mark. The tests of the method as it's run here weren't blind: the calculation, and our rules for which values count, were refined after results on those cases had been seen, though nothing was fitted to them. Formation energies were checked only for 8 interstitial 3d metals in Si, and were 0.43 eV (16%) from measured ones on average, and mostly too low.", "formation_energies": "They are VASP's, all lowered by 0.09 eV, which is our DFT code's difference from it on single points at a charge of +2, each with its own elements. That is because VASP's PAW files here are lighter."}, "values": {"host_band_gap_in_HSE06_eV": 5.65, "stable_charges": [2, 0, -1, -2], "further_charges_may_be_stable": true, "transition_levels": [{"charges": "+2/0", "above_valence_band_eV": 4.21, "below_conduction_band_eV": 1.45}, {"charges": "0/-1", "above_valence_band_eV": 4.92, "below_conduction_band_eV": 0.73}, {"charges": "-1/-2", "above_valence_band_eV": 4.99, "below_conduction_band_eV": 0.67}], "formation_energy_with_fermi_level_at_valence_band_top_eV": {"+2": -3.85, "+1": 0.64, "0": 4.56, "-1": 9.48, "-2": 14.47}, "formation_energy_with_fermi_level_in_mid_gap_eV": 1.8, "growth_for_these_energies": {"favours_the_defect": "most", "chemical_potentials_from_elements_at_0_K_eV": {"Zn": 0.0}, "in_equilibrium_with": ["elemental Zn"]}, "unpaired_electrons": {"+2": 0, "0": 0, "-1": 1, "-2": 0}}, "bader_charges": {"method": "Bader's partition of r²SCAN's density in our DFT code, on VASP's structures and spins, in units of e. They are usually much smaller than formal charges.", "by_the_cell's_charge": {"+2": {"guest": 1.14, "nearest_neighbours": [{"element": "O", "count": 4, "mean_charge": -1.42, "in_the_perfect_crystal": -1.47}]}, "0": {"guest": 0.14, "nearest_neighbours": [{"element": "Y", "count": 2, "mean_charge": 2.14, "in_the_perfect_crystal": 2.21}, {"element": "O", "count": 3, "mean_charge": -1.44, "in_the_perfect_crystal": -1.47}]}, "−1": {"guest": -0.35, "nearest_neighbours": [{"element": "O", "count": 2, "mean_charge": -1.42, "in_the_perfect_crystal": -1.47}]}, "−2": {"guest": -0.85, "nearest_neighbours": [{"element": "Y", "count": 4, "mean_charge": 2.07, "in_the_perfect_crystal": 2.21}, {"element": "O", "count": 4, "mean_charge": -1.46, "in_the_perfect_crystal": -1.47}]}}}, "second_code": {"method": "Our DFT code repeated the stable states in r²SCAN as single points on VASP's structures and spins, with its own PAW files and its own energies of the elements. It then searched each for a lower electronic state, with the spin free and the atoms held. The structures, the band edges, any change in a larger supercell and any hydrogen-like estimate are taken from the first calculation, so those aren't checked.", "levels_above_valence_band": {"(+2/0)": {"VASP_eV": 4.21, "dft_eV": 4.23, "difference_as_percent_of_the_gap": 0.4}, "(0/−1)": {"VASP_eV": 4.92, "dft_eV": 4.89, "difference_as_percent_of_the_gap": -0.5}, "(−1/−2)": {"VASP_eV": 4.99, "dft_eV": 5.0, "difference_as_percent_of_the_gap": 0.3}}, "formation_energy_from_the_elements_in_mid_gap": {"VASP_eV": 1.89, "dft_eV": 1.8, "difference_as_percent": -4.8}, "search_by_charge": {"+2": "It found no state more than 0.05 eV lower.", "0": "It found no state more than 0.05 eV lower.", "−1": "It found no state more than 0.05 eV lower.", "−2": "It found no state more than 0.05 eV lower."}}, "g0w0": {"method": "Our DFT code ran G₀W₀ from r²SCAN, without spin–orbit coupling, on the host's own cell, with a k-mesh of 2×2×2, and on the defect's closed shells, with the supercell's 80 sites and one k-point. A closed shell's quasiparticle gives the level with the atoms held, and our own code corrects that for the cell's size, taking its charge as a point. VASP's energy of the relaxation that follows is added where an electron leaves, and subtracted where one arrives. A level that takes several electrons at once is the mean of its steps. These levels weren't converged in the cell's size or checked against measurements, and a d or f level can depend strongly on the functional from which G₀W₀ starts.", "host's_gap_eV": 6.19, "levels": {"(+2/0)": {"r²SCAN's_level_as_percent_of_HSE06's_gap": 74, "G₀W₀'s_level_above_its_valence_band_eV": 4.54, "as_percent_of_its_gap": 73, "steps": [{"from_charge": 2, "to_charge": 1, "G₀W₀'s_level_with_the_atoms_held_eV": 5.79, "r²SCAN's_relaxation_energy_eV": 0.94, "change_in_a_larger_supercell_eV": 0.04}, {"from_charge": 0, "to_charge": 1, "G₀W₀'s_level_with_the_atoms_held_eV": 3.05, "r²SCAN's_relaxation_energy_eV": 1.15}]}, "(0/−1)": {"r²SCAN's_level_as_percent_of_HSE06's_gap": 87, "G₀W₀'s_level_above_its_valence_band_eV": 5.46, "as_percent_of_its_gap": 88, "steps": [{"from_charge": 0, "to_charge": -1, "G₀W₀'s_level_with_the_atoms_held_eV": 6.41, "r²SCAN's_relaxation_energy_eV": 0.85, "change_in_a_larger_supercell_eV": -0.1}]}, "(−1/−2)": {"r²SCAN's_level_as_percent_of_HSE06's_gap": 88, "G₀W₀'s_level_above_its_valence_band_eV": 5.29, "as_percent_of_its_gap": 85, "steps": [{"from_charge": -2, "to_charge": -1, "G₀W₀'s_level_with_the_atoms_held_eV": 4.32, "r²SCAN's_relaxation_energy_eV": 0.97}]}}}}, "HSE06": {"method": {"name": "HSE06 supercell at one k-point, with the atoms relaxed from where r²SCAN left them after a search in PBEsol, and corrected for its size, with r²SCAN's changes of energy in a larger supercell of 160 atoms", "program": "Our DFT code, after the semilocal runs in VASP 6.6.1, with our own scripts for the search, the relaxations and the size correction", "known_error": "As it's run here, against 9 measured levels of interstitials (all in Si or Ge), this method was 0.13 eV off on average, or 12% of the gap (28% at worst), where guessing mid-gap is 26% off. Any that it didn't find in the gap (2) count as at its edge. That missed our pass mark, since it lacked over a fifth of the levels. It gave no value for 1 more. The tests of the method as it's run here weren't blind: the calculation, and our rules for which values count, were refined after results on those cases had been seen, though nothing was fitted to them."}, "values": {"host_band_gap_eV": 5.65, "stable_charges": [2, 0, -1, -2], "further_charges_may_be_stable": true, "transition_levels": [{"charges": "+2/0", "above_valence_band_eV": 4.34, "below_conduction_band_eV": 1.31}, {"charges": "0/-1", "above_valence_band_eV": 4.92, "below_conduction_band_eV": 0.73}, {"charges": "-1/-2", "above_valence_band_eV": 4.99, "below_conduction_band_eV": 0.66}]}}, "DD-RSH-CAM": {"method": {"name": "DD-RSH-CAM supercell at one k-point, with the atoms relaxed from where r²SCAN left them after a search in PBEsol, and corrected for its size, with r²SCAN's changes of energy in a larger supercell of 160 atoms", "program": "Our DFT code, after the semilocal runs in VASP 6.6.1, with our own scripts for the search, the relaxations and the size correction", "known_error": "As it's run here, against 9 measured levels of interstitials (all in Si or Ge), this method was 0.23 eV off on average, or 20% of the gap (54% at worst), and mostly too high, where guessing mid-gap is 26% off. Any that it didn't find in the gap (2) count as at its edge. That missed our pass mark, since it lacked over a fifth of the levels. It gave no value for 1 more. The tests of the method as it's run here weren't blind: the calculation, and our rules for which values count, were refined after results on those cases had been seen, though nothing was fitted to them."}, "values": {"host_band_gap_eV": 7.08, "stable_charges": [2, 0, -1, -2], "further_charges_may_be_stable": true, "transition_levels": [{"charges": "+2/0", "above_valence_band_eV": 5.58, "below_conduction_band_eV": 1.5}, {"charges": "0/-1", "above_valence_band_eV": 5.97, "below_conduction_band_eV": 1.11}, {"charges": "-1/-2", "above_valence_band_eV": 6.03, "below_conduction_band_eV": 1.05}]}}}, "formation_energy_from_the_elements_in_mid_gap": {"about": "The guest comes from its element at 0 K, and any atom that it replaces returns to its own, so no compound limits their chemical potentials. The Fermi level is in the middle of HSE06's gap, and each method has its own lowest charge there. The elements have r²SCAN's structures and magnetic orders in each method, but for weak moments and moves worth under 0.05 eV, and any change that r²SCAN found in a larger supercell is added in each. Unless it's noted otherwise, the r²SCAN and rev-vdW-DF2 values are VASP's, shifted by our DFT code's difference from it on single points in r²SCAN. The HSE06 value comes from the same code and supercells as its levels, with no dispersion forces. The rev-vdW-DF2 value comes from single points in VASP on r²SCAN's structures and spins, at each charge within 0.5 eV of the lowest in r²SCAN. HSE06's and rev-vdW-DF2's formation energies haven't been checked against measurements.", "r²SCAN": {"program": "VASP, shifted towards our DFT code", "charge": 2, "energy_eV": 1.8}, "HSE06": {"program": "our DFT code", "charge": 2, "energy_eV": 1.76, "by_charge_with_fermi_level_at_valence_band_top_eV": {"+2": -3.89, "0": 4.79, "−1": 9.72, "−2": 14.71}}, "rev-vdW-DF2": {"program": "VASP, shifted towards our DFT code", "charge": 2, "energy_eV": 2.06}, "agreement": {"on_the_sign": "they agree", "spread_eV": 0.3, "spread_as_percent_of_the_mean_size": 16}}, "explaining_quantities": {"about": "These are for the first supercell, and the charges that came out stable, except those whose energy is only an estimate. Each functional relaxes from the last one's structure, and stops once it's predicted to gain under 8 meV more (16 in r²SCAN, after its first step), so distances may be a few hundredths of an Å off its own minimum, or still the last one's. One k-point can split bonds that should be equal, by as much as 6% for a soft centre in a narrow gap, and so a splitting of that size doesn't show a real distortion. A guest's move off its site may be false too. Orbitals are Kohn–Sham ones at the supercell's one k-point, which misses the band edges, and count from that functional's own valence-band top with no correction for the cell's charge, so they aren't transition levels. The nearest atoms needn't all be bonded.", "host_band_edges_on_r²SCAN's_structure_with_the_mean_potentials_aligned": {"r²SCAN": {"valence_band_top_eV": 0.0, "conduction_band_bottom_eV": 4.67}, "HSE06": {"valence_band_top_eV": -0.74, "conduction_band_bottom_eV": 4.92}}, "host_static_permittivity_in_r²SCAN_principal_values": [12.8, 12.8, 12.8], "r²SCAN": {"moments_and_shares": "within VASP's atomic spheres", "by_charge": {"+2": {"no_atom_moved_in_this_functional": true, "nearest_atoms_Å": {"O": [1.91, 1.91, 2.06, 2.06]}, "largest_move_of_a_host_atom_Å": 0.29, "the_cell's_moment_μB": 0, "highest_filled_orbital": {"eV": -0.11, "percent_on_the_guest": 0}, "lowest_empty_orbital": {"eV": 4.7, "percent_on_the_guest": 9}}, "0": {"nearest_atoms_Å": {"O": [2.16, 2.19, 2.19], "Y": [2.6, 2.62, 2.63, 2.64]}, "largest_move_of_a_host_atom_Å": 0.59, "the_cell's_moment_μB": 0, "highest_filled_orbital": {"eV": 2.77, "percent_on_the_guest": 33}, "lowest_empty_orbital": {"eV": 4.77, "percent_on_the_guest": 5}}, "-1": {"nearest_atoms_Å": {"O": [1.99, 2.01], "Y": [2.63, 2.64]}, "largest_move_of_a_host_atom_Å": 0.7, "the_cell's_moment_μB": 1, "moment_on_the_guest_μB": 0.12, "highest_filled_orbital": {"eV": 3.7, "percent_on_the_guest": 21}, "lowest_empty_orbital": {"eV": 4.54, "percent_on_the_guest": 17}}, "-2": {"nearest_atoms_Å": {"O": [2.35, 2.35, 2.63, 2.66], "Y": [2.62, 2.69, 2.75, 2.76, 2.89, 2.9]}, "largest_move_of_a_host_atom_Å": 2.4, "the_cell's_moment_μB": 0, "highest_filled_orbital": {"eV": 3.36, "percent_on_the_guest": 21}, "lowest_empty_orbital": {"eV": 4.75, "percent_on_the_guest": 11}}}}, "HSE06": {"moments_and_shares": "Hirshfeld's and Voronoi's, in our DFT code", "by_charge": {"+2": {"nearest_atoms_Å": {"O": [1.91, 1.91, 2.05, 2.05]}, "largest_move_of_a_host_atom_Å": 0.3, "the_cell's_moment_μB": 0, "highest_filled_orbital": {"eV": -0.11, "percent_on_the_guest": 0}, "lowest_empty_orbital": {"eV": 5.77, "percent_on_the_guest": 4}}, "0": {"nearest_atoms_Å": {"O": [2.14, 2.17, 2.17], "Y": [2.59, 2.64, 2.65, 2.65]}, "largest_move_of_a_host_atom_Å": 0.59, "the_cell's_moment_μB": 0, "highest_filled_orbital": {"eV": 3.29, "percent_on_the_guest": 40}, "lowest_empty_orbital": {"eV": 5.8, "percent_on_the_guest": 4}}, "-1": {"nearest_atoms_Å": {"O": [1.98, 2.01], "Y": [2.63, 2.66]}, "largest_move_of_a_host_atom_Å": 0.71, "the_cell's_moment_μB": 1, "moment_on_the_guest_μB": 0.23, "highest_filled_orbital": {"eV": 4.33, "percent_on_the_guest": 30}, "lowest_empty_orbital": {"eV": 5.59, "percent_on_the_guest": 25}}, "-2": {"nearest_atoms_Å": {"O": [2.33, 2.34, 2.63, 2.67], "Y": [2.64, 2.7, 2.75, 2.78, 2.9, 2.91]}, "largest_move_of_a_host_atom_Å": 2.4, "the_cell's_moment_μB": 0, "highest_filled_orbital": {"eV": 3.95, "percent_on_the_guest": 28}, "lowest_empty_orbital": {"eV": 5.78, "percent_on_the_guest": 15}}}}, "DD-RSH-CAM": {"moments_and_shares": "Hirshfeld's and Voronoi's, in our DFT code", "by_charge": {"+2": {"nearest_atoms_Å": {"O": [1.9, 1.9, 2.03, 2.03]}, "largest_move_of_a_host_atom_Å": 0.32, "the_cell's_moment_μB": 0, "highest_filled_orbital": {"eV": -0.12, "percent_on_the_guest": 0}, "lowest_empty_orbital": {"eV": 7.24, "percent_on_the_guest": 3}}, "0": {"nearest_atoms_Å": {"O": [2.13, 2.16, 2.16], "Y": [2.57, 2.66]}, "largest_move_of_a_host_atom_Å": 0.59, "the_cell's_moment_μB": 0, "highest_filled_orbital": {"eV": 3.94, "percent_on_the_guest": 42}, "lowest_empty_orbital": {"eV": 7.33, "percent_on_the_guest": 4}}, "-1": {"nearest_atoms_Å": {"O": [1.98, 2.0], "Y": [2.62, 2.67]}, "largest_move_of_a_host_atom_Å": 0.73, "the_cell's_moment_μB": 1, "moment_on_the_guest_μB": 0.24, "highest_filled_orbital": {"eV": 4.98, "percent_on_the_guest": 31}, "lowest_empty_orbital": {"eV": 7.17, "percent_on_the_guest": 24}}, "-2": {"nearest_atoms_Å": {"O": [2.3, 2.31, 2.64, 2.69], "Y": [2.65, 2.71, 2.74, 2.81]}, "largest_move_of_a_host_atom_Å": 2.41, "the_cell's_moment_μB": 0, "highest_filled_orbital": {"eV": 4.63, "percent_on_the_guest": 29}, "lowest_empty_orbital": {"eV": 7.32, "percent_on_the_guest": 13}}}}}, "structure": {"host": {"relaxed_in": "r²SCAN", "relaxed_by": "our DFT code", "cell": {"a": 10.609}, "sites": [["Y", "8a", 0, 0, 0], ["Y", "24d", 0.2826, 0, 0.25], ["O", "48e", 0.0983, 0.1408, 0.6299]], "starting_structure": "a measured one from the Crystallography Open Database"}, "defect_in_r²SCAN": {"supercell_vectors_Å": [[0.0, 0.0, -10.609], [0.0, 10.609, 0.0], [10.609, 0.0, 0.0]], "the_16_nearest_atoms_from_the_guest_by_charge_Å": {"+2": [["O", 1.14, -1.03, -1.13], ["O", 1.14, 1.03, 1.13], ["O", -1.08, 1.31, -1.17], ["O", -1.09, -1.31, 1.17], ["Y", -2.7, 0.0, 0.0], ["O", -1.74, -1.41, -1.59], ["O", -1.75, 1.4, 1.59], ["Y", -0.26, -2.81, -0.38], ["Y", -0.26, 2.81, 0.38], ["Y", -0.29, -0.08, -2.84], ["Y", -0.29, 0.09, 2.84], ["Y", 2.92, 0.0, 0.0], ["O", 0.79, -3.83, 1.27], ["O", 0.78, 3.83, -1.27], ["O", 1.23, -1.34, 3.7], ["O", 1.24, 1.35, -3.7]], "0": [["O", -2.15, 0.19, 0.09], ["O", 0.11, -2.18, 0.19], ["O", 0.22, 0.08, -2.18], ["Y", -1.48, -1.52, -1.51], ["Y", -1.07, 1.49, 1.88], ["Y", 1.51, 1.86, -1.09], ["Y", 1.89, -1.09, 1.48], ["O", -0.19, 2.84, 0.25], ["O", 0.27, -0.21, 2.84], ["O", 2.87, 0.24, -0.21], ["O", -2.75, -2.64, -0.12], ["O", -2.61, -0.13, -2.77], ["O", -0.09, -2.78, -2.64], ["Y", -3.43, -1.18, 1.48], ["Y", -1.15, 1.48, -3.45], ["Y", 1.51, -3.46, -1.17]], "-1": [["O", 1.03, -0.25, -1.68], ["O", 0.91, 1.61, 0.79], ["Y", 2.6, 0.35, -0.16], ["Y", -0.87, -2.47, -0.36], ["Y", -0.79, 0.21, 2.53], ["O", -2.03, -1.48, 1.21], ["Y", -0.74, 0.34, -2.85], ["Y", -2.96, 0.27, -0.14], ["O", -1.79, 1.93, -1.51], ["O", -2.21, -1.11, -1.82], ["Y", -0.73, 2.99, 0.16], ["O", -2.21, 1.69, 1.49], ["O", 3.22, -1.06, 1.51], ["O", 0.27, -3.6, 1.14], ["O", 0.75, -1.07, 3.59], ["Y", 1.94, -1.93, -2.8]], "-2": [["O", -1.27, 0.86, -1.77], ["O", -1.75, 1.04, 1.17], ["Y", -0.16, -0.09, 2.61], ["O", 1.6, -1.57, -1.38], ["O", 1.3, -1.55, 1.73], ["Y", -0.42, 2.65, 0.05], ["Y", -2.68, -0.42, -0.42], ["Y", 2.71, -0.46, 0.25], ["Y", 0.21, -2.88, -0.02], ["Y", -0.11, -0.79, -2.79], ["O", -1.39, -2.18, -1.46], ["O", 1.09, 3.32, -1.43], ["O", 3.65, 0.76, -1.35], ["O", 1.11, 3.64, 1.18], ["O", 1.05, 0.85, -3.82], ["O", -1.27, -1.65, 3.63]]}}}, "notes": {"on all the methods": ["Charges from +2 to −2 were calculated, in a supercell of 80 atoms whose images lie 10.6 Å apart. There, at one mean-value k-point, away from Γ, VASP relaxed 78 defect structures with PBEsol, and then, with r²SCAN, the best at each charge that the defect held. A relaxation stops, often at its first step in the second functional, once it is predicted to gain under 4 meV more in the first or 8 meV in the second (16 after its first step), and that gain is counted. One that runs out of steps may have up to 50 meV left. The size correction (after Kumagai and Oba) uses a static permittivity of 12.8. Of the structures in PBEsol, 52 began from random places, at charges of +2, +1, 0, −1 and −2. Where PBEsol left other forms near the best there, the lowest few were relaxed in r²SCAN too. Last, ten in PBEsol began from the best structure of a nearby charge. That stage, with its finds carried to nearby charges, lowered the first supercell's own state by 0.36 eV at −2. Since the first supercell's size can decide between close structures, three more of them, at charges of 0 and −1, were relaxed in r²SCAN in a larger one too. No clearly lower state came of that.", "Only its likeliest places and some random ones were calculated, so a lower one may have been missed.", "A guest that takes a host atom's site, and leaves that atom between the others, can count as this defect too, but the search often misses such forms. The values aren't compared with those of the two as separate defects, which may cost less.", "At a charge of −2 it has pushed one O so far that it may have taken that atom's site, and left that atom as the interstitial. The two may then cost less apart.", "Only the nearest neighbours are listed, so longer bonds may be left out.", "Every value leaves out spin–orbit coupling, which in r²SCAN hardly changes the host's gap.", "The host was relaxed with its symmetry kept. On a coarser k-mesh that both codes took, VASP's gap with the supercell's PAW files differs from our DFT code's in HSE06 by −0.007 eV (−0.1%), and in DD-RSH-CAM by −0.018 eV (−0.3%).", "DD-RSH-CAM's share of exact exchange comes from the electronic permittivity in r²SCAN, and wasn't made self-consistent. Fitted to the screening in the random-phase approximation on r²SCAN's bands, its inverse range is 1.37 Å⁻¹.", "The search can still miss a lower structure. In 91 settled defects of a random sample, twelve further random starting structures at each charge that they held lowered the least energy at some Fermi level by over 0.1 eV in 11, in r²SCAN's first supercell. The median of those falls was 0.4 eV (17% of the gap), and the largest 1.9 eV. Counting unstable charges too, 27 of 424 states fell by over 0.1 eV. This record's values include no such further random structures.", "At a charge of −2, the stage with random starts replaced the search's earlier state, for a gain of under 0.5 eV. That earlier state didn't go on to any larger supercell or hybrid, where it could be the lower. ", "To scale any error here, 0.1 eV is 1.8% of this crystal's gap in HSE06. The tests and other runs of ours that the methods' notes cite mostly used earlier builds of the programs."], "on r²SCAN": ["Aligned by the mean electrostatic potential, HSE06's valence-band top lies 0.74 eV below r²SCAN's, and its conduction-band bottom 0.24 eV above r²SCAN's, whose gap is 4.67 eV with the supercell's settings. Unless it is said below, a deep level stays put while those edges move, so its depth changes by that edge's shift.", "With r²SCAN, VASP also relaxed the states that are stable or nearly so in a larger supercell, of 160 atoms whose images lie 15.0 Å apart, and corrected them likewise. That changed their energies by 0.00 eV at +2, +0.04 eV at +1, +0.03 eV at 0, −0.07 eV at −1 and −0.07 eV at −2. The results include those changes, while the structures and the relaxation that follows a capture are the first cell's. Any other charge takes the change of the nearest one that was repeated. Counting from the valence-band top, the first cell alone gave (+2/0) at 4.19 eV; (0/−2) at 5.01 eV.", "The level (+2/0) takes more than one electron at once (negative U), and there the charge +1 lies 0.28 eV higher.", "At a charge of +2, it has 4 O at 1.91 to 2.06 Å. At a charge of 0, it has 3 O at 2.16 to 2.19 Å and 2 Y at 2.61 Å. At a charge of −1, with one unpaired electron and 46% of the atoms' spin on one Zn and two Y, it has 2 O at 2.00 Å, and one O atom has moved 0.7 Å off its site. At a charge of −2, it has 4 O at 2.35 to 2.66 Å and 4 Y at 2.62 to 2.76 Å, and one O atom has moved 2.4 Å away from it.", "Of that relaxation, 0.34 eV is the correction for the cell's size, mostly for the ions' polarisation beyond it. The motion and its forces are only those within the cell. By the forces that set off that motion, the phonons' mean energy is 59 meV, and so the Huang–Rhys factor is 20. That makes the band 0.61 eV wide at half its height in the cold, and 0.68 eV at 300 K. The two states' parabolas cross 1.7 eV up, which is the classical barrier to capture without light. Any error in HSE06's gap passes into these energies. That isn't among the levels above, since the state at a charge of +1 misses being stable by 0.28 eV where it comes nearest. In that state, with one unpaired electron and 36% of the atoms' spin on one Zn, it has 3 O at 2.06 Å. Stiff modes rule the phonons' mean energy, so the Huang–Rhys factor is a lower bound. The hole is taken from its band's edge, though by this method it first traps itself in this crystal, by 0.51 eV, which would lower the zero-phonon line by as much. In our tests of an earlier version of this method in GaN, emission peaks were 0.15 to 0.9 eV too low, or 4 to 26% of its gap.", "The search stops at a charge of −2, though the defect may have room for more electrons. So a level may be missing, and the formation energy too high where the Fermi level is high.", "With the Fermi level less than 1.93 eV above the valence-band top its energy is below zero, so it would form until it had pushed the Fermi level back.", "The charge −1 is stable by only 0.03 eV, which is within this method's error, so it may not be stable at all. HSE06 often makes so wide a gap too narrow, by a few tenths of an eV or, in the widest, by over 2 eV, so levels may lie further from one edge or both than is given, and one just inside the true gap may be missed. The edges' error also passes into the formation energies of charged states, and of those with a shallow or localised carrier.", "The chemical potentials rest on energies at 0 K in r²SCAN, by our DFT code, of the elements, the host and any competing phases, each relaxed within its symmetry and searched for lower magnetic states in small cells. Those phases were picked from lists of known and predicted crystals by earlier calculations and learned potentials' estimates, so one may have been missed. Unmeasured cells that seem to be only the host with a little of the guest weren't counted."], "on HSE06": ["Our DFT code then relaxed the perfect cell and five of the defect's structures in HSE06, on the same lattice. The perfect cell's atoms hardly moved. The valence-band top and the gap of 5.65 eV are HSE06's by our DFT code for the crystal's own cell, whose atoms were relaxed likewise, but on a k-mesh and with its symmetry kept. That hardly changed the gap.", "At each structure's end our DFT code searched for a lower electronic state, with the net spin free. The atoms were held in that search, so it can miss a state that is lower only once they have moved. For the states that count it found none more than 0.03 eV lower.", "With r²SCAN, VASP also relaxed the states that are stable or nearly so in a larger supercell, of 160 atoms whose images lie 15.0 Å apart, and corrected them likewise. That changed their energies by 0.00 eV at +2, +0.04 eV at +1, +0.03 eV at 0, −0.07 eV at −1 and −0.07 eV at −2. HSE06 wasn't run in that cell, and its energies at those charges are given the same changes. Any other charge takes the change of the nearest one that was repeated.", "As the Fermi level rises through the gap, the defect's charge goes from +2 to 0, then −1, then −2. (+2/0) lies 4.34 eV above the valence-band top and 1.31 eV below the conduction-band bottom. It takes more than one electron at once (negative U), and there the charge +1 lies 0.38 eV higher. (0/−1) lies 4.92 eV above the valence-band top and 0.73 eV below the conduction-band bottom. (−1/−2) lies 4.99 eV above the valence-band top and 0.66 eV below the conduction-band bottom.", "Counting from the valence-band top, the study from r²SCAN's energies, in the same gap, has (+2/0) at 4.20 eV; (0/−1) at 4.92 eV; (−1/−2) at 4.99 eV.", "At a charge of +2, it has 4 O at 1.91 to 2.05 Å. At a charge of 0, it has 3 O at 2.14 to 2.17 Å and 1 Y at 2.59 Å. At a charge of −1, with one unpaired electron and 34% of the atoms' spin on one Zn and one Y, it has 2 O at 1.99 Å, and one O atom has moved 0.7 Å off its site. At a charge of −2, it has 4 O at 2.33 to 2.67 Å and 4 Y at 2.64 to 2.78 Å, and one O atom has moved 2.4 Å away from it.", "The defect's own relaxation in HSE06 gained 0.01 eV at +2, 0.02 eV at +1, 0.02 eV at 0, 0.02 eV at −1 and 0.02 eV at −2.", "The following capture's numbers are only for information, and aren't settled, since one of its two states isn't counted as stable. At a charge of 0 the defect can capture a hole from the valence-band top, which frees 3.96 eV. The atoms then move, by 1.8 amu^½ Å in mass-weighted distance, and give 1.13 eV to phonons, so the emission peaks at 2.83 eV. Of that relaxation, 0.35 eV is the correction for the cell's size, mostly for the ions' polarisation beyond it. The motion and its forces are only those within the cell. By the forces that set off that motion, the phonons' mean energy is 61 meV, and so the Huang–Rhys factor is 19. That makes the band 0.62 eV wide at half its height in the cold, and 0.68 eV at 300 K. The two states' parabolas cross 1.8 eV up, which is the classical barrier to capture without light. Any error in HSE06's gap passes into these energies. This capture is at the level (+1/0), 3.96 eV above the valence-band top and 1.70 eV below the conduction-band bottom. That isn't among the levels above, since the state at a charge of +1 misses being stable by 0.38 eV where it comes nearest. In that state, with one unpaired electron and 37% of the atoms' spin on one Zn, it has 3 O at 2.04 Å.", "The search stops at a charge of −2, though the defect may have room for more electrons. So a level may be missing where the Fermi level is high.", "The charge −1 is stable by only 0.04 eV, which is within this method's error, so it may not be stable at all. HSE06 often makes so wide a gap too narrow, by a few tenths of an eV or, in the widest, by over 2 eV, so levels may lie further from one edge or both than is given, and one just inside the true gap may be missed."], "on DD-RSH-CAM": ["Our DFT code then relaxed the perfect cell and five of the defect's structures in DD-RSH-CAM, on the same lattice. The perfect cell's atoms moved by up to 0.01 Å, which gained 0.03 eV, and the defect's structures were given the same moves beforehand. The valence-band top and the gap of 7.08 eV are DD-RSH-CAM's by our DFT code for the crystal's own cell, whose atoms were relaxed likewise, but on a k-mesh and with its symmetry kept. That hardly changed the gap. DD-RSH-CAM's share of exact exchange falls from 100% at short range to 27% at long range, which is the inverse of the crystal's electronic permittivity, and is half way between at 0.3 Å.", "At each structure's end our DFT code searched for a lower electronic state, with the net spin free. The atoms were held in that search, so it can miss a state that is lower only once they have moved. For the states that count it found none more than 0.03 eV lower.", "With r²SCAN, VASP also relaxed the states that are stable or nearly so in a larger supercell, of 160 atoms whose images lie 15.0 Å apart, and corrected them likewise. That changed their energies by 0.00 eV at +2, +0.04 eV at +1, +0.03 eV at 0, −0.07 eV at −1 and −0.07 eV at −2. DD-RSH-CAM wasn't run in that cell, and its energies at those charges are given the same changes. Any other charge takes the change of the nearest one that was repeated.", "As the Fermi level rises through the gap, the defect's charge goes from +2 to 0, then −1, then −2. (+2/0) lies 5.58 eV above the valence-band top and 1.50 eV below the conduction-band bottom. It takes more than one electron at once (negative U), and there the charge +1 lies 0.43 eV higher. (0/−1) lies 5.97 eV above the valence-band top and 1.11 eV below the conduction-band bottom. (−1/−2) lies 6.03 eV above the valence-band top and 1.05 eV below the conduction-band bottom.", "Counting from the valence-band top, the study from r²SCAN's energies, in HSE06's gap of 5.7 eV, has (+2/0) at 4.20 eV; (0/−1) at 4.92 eV; (−1/−2) at 4.99 eV. That puts (+2/0) 1.45 eV, (0/−1) 0.73 eV and (−1/−2) 0.67 eV below HSE06's conduction-band bottom.", "At a charge of +2, it has 4 O at 1.90 to 2.03 Å. At a charge of 0, it has 3 O at 2.13 to 2.16 Å and 1 Y at 2.57 Å. At a charge of −1, with one unpaired electron and 44% of the atoms' spin on one Zn and two Y, it has 2 O at 1.99 Å, and one O atom has moved 0.7 Å off its site. At a charge of −2, it has 4 O at 2.30 to 2.69 Å and 3 Y at 2.65 to 2.74 Å, and one O atom has moved 2.4 Å away from it.", "The defect's own relaxation in DD-RSH-CAM gained 0.03 eV at +2, 0.04 eV at +1, 0.05 eV at 0, 0.05 eV at −1 and 0.07 eV at −2.", "The following capture's numbers are only for information, and aren't settled, since one of its two states isn't counted as stable. At a charge of 0 the defect can capture a hole from the valence-band top, which frees 5.15 eV. The atoms then move, by 1.8 amu^½ Å in mass-weighted distance, and give 1.21 eV to phonons, so the emission peaks at 3.94 eV. Of that relaxation, 0.36 eV is the correction for the cell's size, mostly for the ions' polarisation beyond it. The motion and its forces are only those within the cell. By the forces that set off that motion, the phonons' mean energy is 62 meV, and so the Huang–Rhys factor is 19. That makes the band 0.65 eV wide at half its height in the cold, and 0.71 eV at 300 K. The two states' parabolas cross 3.2 eV up, which is the classical barrier to capture without light. Any error in DD-RSH-CAM's gap passes into these energies. This capture is at the level (+1/0), 5.15 eV above the valence-band top and 1.93 eV below the conduction-band bottom. That isn't among the levels above, since the state at a charge of +1 misses being stable by 0.43 eV where it comes nearest. In that state, with one unpaired electron and 37% of the atoms' spin on one Zn, it has 3 O at 2.04 Å.", "The search stops at a charge of −2, though the defect may have room for more electrons. So a level may be missing where the Fermi level is high.", "The charge −1 is stable by only 0.03 eV, which is within this method's error, so it may not be stable at all. In our tests on oxides of Zn, Cd or main-group metals, DD-RSH-CAM's gap was usually wider than the measured one, in nine of them by 0.7 eV on average. So this gap may be too wide, and levels may lie nearer one edge or both than is given."]}, "run_times": ["HSE06 single point, with a search for lower states, in our DFT code (80 atoms): 388 s on 8 vCPUs (AMD EPYC).", "HSE06 relaxation, with a search for lower states, in our DFT code (80 atoms): 232 s on 8 vCPUs (AMD EPYC).", "HSE06 band edges of the host in our DFT code (40 atoms): 54 s on 16 vCPUs (AMD EPYC).", "HSE06 relaxation of the host's own cell in our DFT code (40 atoms): 318 s on 8 vCPUs (Intel Xeon).", "HSE06 band edges of the host in our DFT code (40 atoms): 151 s on 8 vCPUs (Intel Xeon).", "HSE06 relaxation, with a search for lower states, in our DFT code, 5 runs (81 atoms): 16 to 37 s each on one H200.", "DD-RSH-CAM single point, with a search for lower states, in our DFT code (80 atoms): 528 s on 8 vCPUs (AMD EPYC).", "DD-RSH-CAM relaxation, with a search for lower states, in our DFT code (80 atoms): 414 s on 8 vCPUs (AMD EPYC).", "DD-RSH-CAM band edges of the host in our DFT code (40 atoms): 93 s on 16 vCPUs (AMD EPYC).", "DD-RSH-CAM relaxation of the host's own cell in our DFT code (40 atoms): 278 s on 8 vCPUs (AMD EPYC).", "DD-RSH-CAM band edges of the host in our DFT code (40 atoms): 675 s on 8 vCPUs (Intel Xeon).", "DD-RSH-CAM relaxation, with a search for lower states, in our DFT code, 5 runs (81 atoms): 28 to 46 s each on one H200.", "HSE06 single point, with a search for lower states, in our DFT code (81 atoms): 19 s on one H200.", "DD-RSH-CAM single point, with a search for lower states, in our DFT code (81 atoms): 25 s on one H200.", "HSE06 single point of a reference in our DFT code (2 atoms): 28 s on 8 vCPUs (AMD EPYC).", "r²SCAN single point, with a search for lower states, in our DFT code, 5 runs (80 to 81 atoms): 51 to 213 s each on 8 vCPUs (AMD EPYC, Intel Xeon).", "r²SCAN single point of a reference in our DFT code (2 atoms): 6 s on 8 vCPUs (AMD EPYC).", "G₀W₀ of the host in our DFT code (40 atoms): 73 s on 16 vCPUs (Intel Xeon).", "G₀W₀ of a doped supercell in our DFT code, 3 runs (81 atoms): 144 to 336 s each on 16 vCPUs (Intel Xeon)."]}